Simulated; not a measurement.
{"formula": "Sr2ZnSn2OS6", "space_group": "P-42_1m", "property": "relaxed structure and ground state", "method": {"name": "RPBE", "program": "dft", "in_general": "The crystal is relaxed with density functional theory in a plane-wave PAW code, using RPBE, a GGA functional, with spin. DFT starts from a learned potential's guess (PET-MAD or PET-OMat) where that lies near the starting structure, and from the starting structure too where the guess goes far. A few collinear magnetic orders are tried wherever a moment survives, and the relaxation keeps the starting symmetry unless such an order lowers it. All this is at 0 K, for perfectly ordered crystals, without zero-point energy, spin–orbit coupling, a Hubbard U or long-range dispersion forces."}, "structure": {"cell": {"a": 9.922, "c": 6.534}, "sites": [["Sr", "4e", 0.1581, 0.6581, 0.4912], ["Zn", "2a", 0, 0, 0], ["Sn", "4e", 0.3678, 0.8678, 0.9361], ["O", "2c", 0, 0.5, 0.2037], ["S", "4e", 0.367, 0.867, 0.2991], ["S", "8f", 0.0633, 0.1663, 0.2436]], "relaxed_in": "RPBE", "starting_structure": "a measured one from the Crystallography Open Database", "before_relaxation": {"space_group": "P-42_1m", "cell": {"a": 9.664, "c": 6.33}, "sites": [["Sr", "4e", 0.1571, 0.6571, 0.4916], ["Zn", "2a", 0, 0, 0], ["Sn", "4e", 0.3664, 0.8664, 0.9294], ["O", "2c", 0, 0.5, 0.2106], ["S", "4e", 0.366, 0.866, 0.296], ["S", "8f", 0.0637, 0.1642, 0.2521]]}}, "values": {"volume_Å3_per_atom": 26.8, "density_g_per_cm3": 3.54, "formation_energy_eV_per_atom": -1.165, "band_gap_eV": 1.95, "least_direct_gap_eV": 1.99, "magnetic_order": "none"}, "measured": ["The calculation began from the structure of COD 1566786 (Cheng et al., Chemical Science, 2022, doi:10.1039/D2SC00099G)."], "notes_on_the_results": {"notes": ["Relaxed Sr₂ZnSn₂OS₆: space group P-42_1m, 24 atoms in the primitive cell, 26.80 Å³ per atom, 3.54 g/cm³", "Neighbours: Sr has 1 O at 2.91 Å and 7 S at 3.19 to 3.26 Å. Zn has 4 S at 2.38 Å [ZnS₄ tetrahedron, angles 96 to 117°]. Sn has 1 O at 2.07 Å and 3 S (1 at 2.37 and 2 at 2.42 Å) [SnOS₃ tetrahedron, angles 98 to 119°]. O has 2 Sn at 2.07 Å (128° apart) and 2 Sr at 2.91 Å. S1 has 1 Sn at 2.37 Å and 3 Sr (1 at 3.19 and 2 at 3.21 Å). S2 has 1 Zn at 2.38 Å, 1 Sn at 2.42 Å (Zn–S–Sn 109°) and 2 Sr at 3.24 and 3.26 Å. The shortest Sn–Sn distance is 3.71 Å and Zn–Sn 3.90 Å.", "Formation energy: −1.165 eV per atom, from fcc Sr (space group Fm-3m, ferromagnetic in RPBE, unlike the real metal), hcp Zn (space group P6_3/mmc), grey Sn (space group Fd-3m), O₂ molecules and orthorhombic S₈ (space group Fddd).", "Magnetism: no moments survive from a start with parallel spins.", "Band gap (RPBE): 1.95 eV, indirect, from M to Γ. The least direct gap is 1.99 eV, at Γ."]}, "run_times": {"this_calculation": ["The learned potential PET-MAD, first guess at the structure, which DFT may not use (24 atoms): 14 s on 4 vCPUs (AMD EPYC).", "RPBE single point, 2 runs (24 atoms): 24 s (16 k-points, spin-polarised) and 34 s (72 k-points) on 4 vCPUs (AMD EPYC).", "RPBE relaxation (24 atoms, 16 k-points, 8 steps): 41 s on 4 vCPUs (AMD EPYC).", "RPBE single point with band energies (24 atoms, 16 k-points, bands at 37 k-points): 13 s on 16 vCPUs (AMD EPYC).", "RPBE single point with band energies (24 atoms, 16 k-points, bands at 13 k-points): 27 s on 4 vCPUs (AMD EPYC).", "Together these used 13 vCPU-minutes."]}}